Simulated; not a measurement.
{"step": "cyclo[C(CH)CHCHCHCH]* → cyclo[C(C)CHCHCHCH]* + H*", "face": "Rh(211)", "about": "Part of a network of reactions for the thermal atomic layer deposition of Rh on itself. The slab was cut from the crystal at rev-vdW-DF2's lattice (a = 3.811 Å), and is 8.4 Å thick, with its lowest 50% of atoms held. It has (111) terraces three atoms wide, between (100) steps. In rev-vdW-DF2's tests of this slab with Cl, CO and an adatom, a finer k-mesh than the energies' moved an energy of adsorption by up to 0.02 eV (1.3%), a wider cell (where the site was the same) by 0.006 eV (0.4%), and more held layers by 0.03 eV (1.7%), where the percentages are of those energies' mean size. The clean slab has no moment in rev-vdW-DF2, but r²SCAN+rVV10 has a magnetic state that is 2 meV an atom lower, which isn't used.", "method": "Plane-wave PAW DFT in our DFT code. rev-vdW-DF2 made the structures and vibrations, from starts that learned potentials proposed, and r²SCAN+rVV10, optB88-vdW and RPBE are single points on those structures. optB88-vdW is close kin to rev-vdW-DF2, so their agreement shows little, and RPBE has no dispersion, so it binds large fragments too weakly. A star marks what is adsorbed. Each fragment is alone in its cell on a clean face, where a film that grows is crowded and rough. Energies are electronic, with no zero-point energy unless they say so. The slab is Rh72, with its lowest 36 atoms held, in a cell of 1.07 nm² by 25 Å, with a dipole correction. Its k-mesh is 2×2 shifted for structures and 3×3 for energies, which are extrapolated from a Gaussian smearing of 0.2 eV. Each energy had a search for lower electronic states. rev-vdW-DF2's also tested for a magnet, and the other methods have spin only where it found one. Wavenumbers are with the slab held still, so by the reduced mass the stretch of a bond to one of its atoms is too low, by up to about half where that atom is much the lighter. Reactants and products are each at their lowest found, and apart, from runs that aren't among those timed here. Atoms count as bonded within 1.22 times the sum of their covalent radii plus 0.1 Å, and hollows of different stacking aren't told apart.", "search": "The learned potential PET-MAD began 18 scans and 40 guesses with the bonds half made, and refined the lowest, which it also tried at 24 other places. Another learned potential climbed from 32 copies of the lowest tops. DFT tried 2 of the lowest paths, and a lower one may exist. Moves between sites and conformers are taken to be faster than the step. One calculator jumped between all these structures, which is the likely cause of any warning on its trajectory's energy.", "known_errors": ["Against 15 barriers of small molecules on Ru, Rh, Ir and NiAl, derived from measurements (three are those of functionals that match molecular beams, one of them RPBE), the mean absolute error was 0.41 eV (46% of the mean size) in rev-vdW-DF2, 0.50 (55%) in r²SCAN+rVV10, 0.35 (39%) in optB88-vdW and 0.16 (18%) in RPBE. On average rev-vdW-DF2 put the 7 from the gas 0.56 eV (77%) too low, the 5 splittings on the surface 0.29 eV (31%) too low and the 3 recombinations 0.28 eV (22%) too high. In rev-vdW-DF2, 29 differences between them of over 0.2 eV (0.87 on average) were 58% off, and 86% had the right sign. So rev-vdW-DF2 missed our pass mark (0.2 eV and 25%, with differences under 50% off and 85% right in sign). RPBE met it. Trends between faces are barely tested. No measured case had a halogen, a precursor or a large ligand, or was on Mo or a silicide.", "A random 162 steps were searched again on PET-MAD alone, about three times as hard and from another seed. In rev-vdW-DF2 its top was over 0.1 eV lower (about 14% of a typical barrier) in 24, and that much higher in 11. Only 10 of the lower ones were converged saddles that lead to the products, and those were at most 0.5 eV lower.", "As a test of the program alone, VASP made r²SCAN+rVV10 single points on the same structures for 1099 steps of smaller fragments without spin. Its barriers differed from our DFT code's by a mean 0.004 eV (0.6% of their mean size), and by at most 0.03."], "outcome": "The top is a saddle that was converged on DFT's forces, with a negative curvature along its mode. DFT relaxations from its two sides gave the structures before and after it. Those could stop at 0.05 eV/Å, so either may be a shelf and no true minimum.", "top_above_the_reactants_eV": {"rev-vdW-DF2": 0.21, "r²SCAN+rVV10": 0.21, "optB88-vdW": 0.26, "RPBE": 0.24, "range": "0.05 eV, 22% of their mean size (0.05 eV without RPBE)"}, "reaction_energy_eV": {"rev-vdW-DF2": -0.41, "r²SCAN+rVV10": -0.46, "optB88-vdW": -0.39, "RPBE": -0.4, "range": "0.07 eV, 17% of their mean size (0.07 eV without RPBE)", "signs": "agree"}, "rates": {"about": "By transition-state theory, at kT/h over the highest in free energy of the top and the two sides, with no tunnelling, diffusion or count of equivalent paths. Where two fragments meet, a constant is per site, and is to be multiplied by both coverages. The adsorbate's atoms vibrate harmonically on a rigid slab, with imaginary modes and those under 50 cm⁻¹ raised to that, which understates the entropy of what is loosely bound.", "°C": [200, 300, 400], "forward": {"rev-vdW-DF2_zero_point_change_to_the_top_eV": -0.11, "rev-vdW-DF2_prefactor_over_the_top_at_300_°C_per_s": "7.3e+12", "log10_rate_constant_per_s": {"rev-vdW-DF2": [11.8, 12.0, 12.2], "r²SCAN+rVV10": [11.8, 12.0, 12.2], "optB88-vdW": [11.3, 11.6, 11.8], "RPBE": [11.5, 11.8, 12.0], "range": [0.5, 0.4, 0.4], "range_without_RPBE": [0.5, 0.4, 0.4]}}, "backward": {"rev-vdW-DF2_zero_point_change_to_the_top_eV": -0.02, "rev-vdW-DF2_prefactor_over_the_top_at_300_°C_per_s": "7.9e+12", "log10_rate_constant_per_s": {"rev-vdW-DF2": [6.4, 7.6, 8.4], "r²SCAN+rVV10": [5.9, 7.2, 8.1], "optB88-vdW": [6.2, 7.4, 8.2], "RPBE": [6.2, 7.4, 8.3], "range": [0.5, 0.4, 0.3], "range_without_RPBE": [0.5, 0.4, 0.3]}}}, "in_rev-vdW-DF2": {"apart": {"cyclo[C(CH)CHCHCHCH]*": "C to 3 Rh; C to 1 Rh (×5)", "cyclo[C(C)CHCHCHCH]*": "C to 3 Rh; C to 1 Rh (×5)", "H*": "H to 2 Rh"}, "along_the_path": {"before": {"eV_against_the_top_on_the_structures_mesh": -0.21, "parting_C1–H2_Å": 1.14, "bonded": "C to 3 Rh; C to 1 Rh (×5)"}, "top": {"eV_against_the_top_on_the_structures_mesh": 0.0, "parting_C1–H2_Å": 1.53, "bonded": "C to 3 Rh; H to 1 Rh; C to 1 Rh (×5)"}, "after": {"eV_against_the_top_on_the_structures_mesh": -0.54, "parting_C1–H2_Å": 3.27, "bonded": "C to 3 Rh; H to 3 Rh; C to 1 Rh (×5)"}}, "at_the_top": {"bonds_to_the_slab_Å": {"C1–Rh(s)": [1.98, 2.06, 2.06], "H2–Rh(s)": [1.64], "C3–Rh(s)": [2.48], "C4–Rh(s)": [2.19], "C6–Rh(s)": [2.2], "C8–Rh(s)": [2.23], "C10–Rh(s)": [2.12]}, "own_bonds_Å": {"C1–C3": 1.44, "C3–C4": 1.49, "C4–C6": 1.44, "C6–C8": 1.46, "C3–C10": 1.46, "C8–C10": 1.44}, "bader_charge_e": -0.41, "bader_charges_e": {"C1": -0.31, "C3": -0.04, "C4": -0.09, "C6": -0.09, "C8": -0.08, "C10": -0.09}, "work_function_eV": {"clean": 5.15, "with_it": 4.48}, "d_band_centre_of_the_bonded_atoms_when_clean_eV": -1.76, "largest_move_of_a_slab_atom_Å": 0.2, "wavenumbers_cm-1": "741i 115 185 243 276 297 370 410 464 548 562 598 721 727 754 762 797 843 882 970 988 1025 1139 1221 1229 1298 1343 1353 1829 3075 3077 3089 3131", "structure_Å": "C1 0.00 0.00 0.34; H2 1.34 -0.36 1.00; C3 -1.00 -0.66 1.14; C4 -2.36 -0.11 1.43; H5 -2.51 0.97 1.53; C6 -3.10 -1.13 2.13; H7 -3.96 -0.95 2.77; C8 -2.23 -2.29 2.27; H9 -2.47 -3.16 2.89; C10 -0.92 -1.96 1.80; H11 0.02 -2.46 2.04; Rh(s) -0.56 -0.92 -1.41; Rh(s) 1.87 -0.09 -0.52; Rh(s) -0.20 1.71 -0.64; Rh(s) -1.95 -2.71 0.10; Rh(s) -3.93 -0.87 0.10"}}, "run_times": ["a search for a fragment's poses with the learned potential PET-MAD (83 atoms): 528 s on 16 vCPUs (AMD EPYC).", "a search for a step's saddles with the learned potential PET-MAD (83 atoms): 453 s on 16 vCPUs (Intel Xeon).", "rev-vdW-DF2 search for a saddle and its ends in our DFT code, with the learned potential PET-MAD choosing the steps (83 atoms): 1,218 s on 16 vCPUs (AMD EPYC).", "rev-vdW-DF2 relaxation of a slab in our DFT code (72 atoms): 34 s on 16 vCPUs (AMD EPYC).", "rev-vdW-DF2 single point on a slab in our DFT code, with a search for lower electronic states, 3 runs (72 to 83 atoms): 25 to 413 s each on 16 vCPUs (AMD EPYC).", "r²SCAN+rVV10 single point on a slab in our DFT code, with a search for lower electronic states, 2 runs (72 to 83 atoms): 122 to 169 s each on 16 vCPUs (AMD EPYC).", "optB88-vdW single point on a slab in our DFT code, with a search for lower electronic states, 2 runs (72 to 83 atoms): 38 to 153 s each on 16 vCPUs (AMD EPYC, Intel Xeon).", "RPBE single point on a slab in our DFT code, with a search for lower electronic states, 2 runs (72 to 83 atoms): 29 to 75 s each on 16 vCPUs (AMD EPYC).", "searches for saddles and their ends with a learned potential, and not DFT (83 atoms): 16 s on one shared H100.", "rev-vdW-DF2 force constants of an adsorbate by finite differences in our DFT code, 2 runs (83 atoms): 746 to 1,367 s each on 16 vCPUs (AMD EPYC, Intel Xeon)."]}